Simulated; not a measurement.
{"formula": "AgInCr2O8·2H2O", "space_group": "P-1", "property": "effective masses", "method": {"name": "r²SCAN without spin–orbit coupling or phonons, as the bare bands' conductivity masses, averaged over each edge's carriers at 300 K", "program": "The DFT code and BoltzTraP2 26.3.1"}, "notes": ["A carrier's mass is the harmonic mean over directions.", "The distance to the next band is the least at one k-point, among the states within 0.1 eV of the edge.", "A density-of-states mass gives the effective density of states at 300 K, and can lie under the conductivity mass where a band isn't parabolic.", "Spin–orbit coupling on its heavy atoms can change the masses markedly.", "Coordinates of k are in the reciprocal axes of the conventional cell.", "The remaining notes are on the crystal's structure and ground state.", "The gap in r²SCAN is typically 20 to 30% too narrow, by our tests."], "caution": "Some of these results are doubtful; see the notes after them.", "values": {"electron_mass_mₑ": 3.5, "electron_masses_by_direction_mₑ": {"at 9° from [1−10]": 2.3, "along [111]": 4.1, "at 16° from [11−1]": 5.9}, "electron_density_of_states_mass_mₑ": 3.9, "effective_density_of_conduction_states_at_300_K_per_cm3": 1.9e+20, "conduction_bottom_at": "zone-boundary point k = (0.5, 0, 0)", "distance_to_the_next_conduction_band_eV": 0.2, "hole_mass_mₑ": 16, "hole_masses_by_direction_mₑ": {"at 28° from [110]": 10, "at 14° from b": 17, "at 16° from the normal to the ab plane": 27}, "hole_density_of_states_mass_mₑ": 14, "effective_density_of_valence_states_at_300_K_per_cm3": 1.3e+21, "valence_top_at": "zone-boundary point k = (0.5, 0, 0)", "distance_to_the_next_valence_band_eV": 0.77}, "structure": {"cell": {"a": 5.628, "b": 6.046, "c": 7.355, "alpha": 111.15, "beta": 89.72, "gamma": 117.82}, "sites": [["Ag", "1a", 0, 0, 0], ["In", "1b", 0, 0, 0.5], ["Cr", "2i", 0.4018, 0.7681, 0.1833], ["O", "2i", 0.1949, 0.4268, 0.5644], ["O", "2i", 0.251, 0.0749, 0.7584], ["O", "2i", 0.2692, 0.49, 0.2211], ["O", "2i", 0.2947, 0.978, 0.3217], ["O", "2i", 0.3126, 0.6954, 0.9539], ["H", "2i", 0.2528, 0.4965, 0.4612], ["H", "2i", 0.2744, 0.5668, 0.7005]], "relaxed_in": "r²SCAN", "starting_structure": "a calculated one from the Open Quantum Materials Database"}, "ground_state": {"method": "r²SCAN", "program": "dft", "energy_above_hull_meV_per_atom": 0, "magnetic_order": "none"}, "notes_on_the_results": {"notes": ["The gap of these bands, 1.62 eV, is well under HSE06's with spin–orbit coupling, 2.74, so their edges may be other states than the real ones, or have other shapes."], "on_the_method": {"known_error": "We have no test on bands as narrow as its electrons' and holes', whose masses depend strongly on the functional, and whose real carriers often hop as small polarons."}}, "run_times": {"this_property": ["r²SCAN single point with band energies, 4 runs (18 atoms, 48 k-points): from 6 s (bands at 141 k-points) to 12 s (bands at 320 k-points) on 16 vCPUs (AMD EPYC), summing to 36 s.", "r²SCAN single point with band energies, 2 runs (18 atoms, 48 k-points): 12 s (bands at 1 k-point) and 13 s (bands at 7 k-points) on 4 vCPUs (Intel Xeon).", "BoltzTraP2, band interpolation and Boltzmann transport (18 atoms, 4 bands, 407 irreducible k-points): 8 s on 4 vCPUs (Intel Xeon).", "Together these used 12 vCPU-minutes."]}}